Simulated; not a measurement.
{"material": "amorphous SiO₂/largely crystalline HfO₂ with an oxide layer of 50% Al and 50% Mg", "family": "dipole layers between amorphous silica and largely crystalline hafnia", "design": {"dopant": "Al", "codopant": "Mg", "share": 50}, "added_cations_1e14_per_cm2": {"Al": 3.63, "Mg": 3.63}, "method": "Learned potentials made this structure. NEP89 quenched the two films, and PET-MAD relaxed them, and then, with every mass set to 25 u, melted the middle of the stack at 5000 K, held it at 3200 K for 4.5 ps, cooled it to 1400 K in 9 ps and then to 100 K, and relaxed it. r²SCAN at 500 eV (PAW, Γ point, dipole correction) then relaxed it for up to 12 steps, towards 0.12 eV/Å. Atoms tagged 0 stayed where the potentials put them, and those tagged 2 moved as one body. The undoped stacks' and crystalline oxides' values were calculated beforehand in the DFT code, with the same PAW files. A threshold shift is the vacuum step of a blank, which is the same stack with a layer of HfO₂, less this stack's.", "check_against_measurements": "This method missed its check: for six elements, differences between mean shifts were 0.32 V off, where 0.25 was allowed and predicting no change gives 0.44. That supports a large change's direction, and not its size. The other quantities are unchecked. Measured with Al alone, in other stacks: +40 mV for each 10¹⁴/cm² (Suarez-Segovia et al., IEEE Electron Device Letters), and +0.12 V for 0.56 nm of its oxide (Zheng et al., IEEE Transactions on Electron Devices, 2022).", "limits": "There is no silicon channel, gate metal or fixed charge, and the layer was put at the interface by hand. The potentials have no explicit long-range electrostatics. PET-MAD's energies favour large dipoles more than r²SCAN's do, so it probably exaggerates differences between layers. The slab's free faces can set its gap. The melt's height is fixed by an assumed volume for each oxide, which the added thickness mostly repeats.", "note": "This is one small glass. Its step scatters from glass to glass by 0.6 to 1.2 V, depending on the layer, so only the mean of many is a prediction. A state's shares are as the DFT code divides it among the atoms, and another division would give other shares.", "zero_of_the_shifts": "The blank only adds HfO₂ to HfO₂, which should shift nothing, yet its vacuum step lies 0.26 ± 0.05 V from that of the stack with no layer, for an unknown cause. So the zero of these shifts is unsure by about that much, and those from the blank were mostly more negative than the measured ones.", "threshold_shift_of_all_cells_V": {"mean": -0.264, "standard_error": 0.083, "cells": 128, "mean_from_the_stack_with_no_layer": 0.0}, "r2SCAN": {"vacuum_step_hafnia_less_silica_eV": 1.867, "slab_gap_eV": 2.132, "highest_filled_state_shares": {"O": 0.95, "Si": 0.0, "Hf": 0.05, "Mg": 0.0, "Al": 0.0}, "lowest_empty_state_shares": {"O": 0.69, "Si": 0.27, "Hf": 0.0, "Mg": 0.03, "Al": 0.01}, "threshold_shift_V": -3.729, "largest_force_left_eV_per_angstrom": 0.294, "dopants": {"Al": {"effective_coordination_number": 4.11, "oxygen_bond_angstrom": 1.803, "share_of_its_oxygens_on_Si": 0.64, "share_of_its_oxygens_on_Hf": 0.36}, "Mg": {"effective_coordination_number": 4.31, "oxygen_bond_angstrom": 2.032, "share_of_its_oxygens_on_Si": 0.59, "share_of_its_oxygens_on_Hf": 0.47}}, "Si_O_Si_bridges": 41, "oxygens_on_one_Si": 14, "O_O_bonds": 0}, "structure_from_the_learned_potentials": {"cell_angstrom": [10.5, 10.5, 28.0], "elements": "O O O O Si O Si O O O O O Si O O Si Si Si O Si Si O O O Si O Si O O Si O O O Si O O O O O Si Si O O Si O O O O O Si Si O O O O O O Si Si O Si O O O Si Si O O Si O O Si O Hf Hf O O O O O O O O O O O O Hf O O Hf Hf O O O Hf Hf O O Hf O Hf Hf O Hf Hf Hf Hf O O Hf O Hf O O O O O O O O O O Hf O O O O Hf Hf Hf Hf O O O O Hf O Hf O O Hf O O Mg O Al Al O Mg O O O O O O Al Mg Mg O O Al", "tags": "010011110010000101000110111100010010000011101100100010111111000110101101212112222211122112221222111211121121112222121111211121222112122222212111111111111111111111", "positions_angstrom": [[7.958, 3.794, 7.499], [6.227, 8.42, 9.795], [5.118, 6.359, 5.199], [9.864, 5.05, 5.948], [2.773, 9.805, 9.454], [0.594, 2.935, 9.444], [1.588, 3.295, 15.271], [5.778, 9.863, 11.81], [9.252, 0.925, 7.65], [0.346, 1.408, 5.517], [4.829, 4.024, 11.608], [6.62, 9.999, 7.513], [1.799, 3.466, 8.461], [5.679, 4.941, 7.288], [5.818, 0.955, 5.34], [0.449, 7.507, 11.866], [1.825, 1.175, 6.195], [5.947, 8.216, 11.39], [1.164, 7.209, 6.406], [4.845, 2.131, 5.89], [5.746, 4.946, 5.655], [6.368, 3.248, 9.53], [6.769, 1.962, 12.08], [1.703, 10.051, 6.2], [0.573, 1.455, 10.125], [4.635, 7.35, 11.672], [8.227, 6.306, 11.612], [8.26, 10.28, 12.57], [5.318, 7.782, 7.528], [0.31, 5.913, 6.98], [3.46, 8.271, 5.854], [4.808, 6.544, 16.689], [8.858, 8.914, 8.679], [5.643, 9.071, 8.462], [3.15, 9.47, 10.946], [2.117, 8.838, 8.279], [7.311, 4.863, 5.19], [4.976, 3.59, 5.138], [1.847, 2.175, 7.483], [2.095, 8.552, 6.68], [9.453, 7.503, 9.264], [4.73, 0.957, 13.738], [7.341, 0.458, 9.899], [9.296, 1.217, 6.021], [9.712, 6.47, 12.257], [3.128, 3.644, 9.413], [4.357, 10.012, 8.78], [9.771, 6.56, 8.005], [8.338, 6.625, 10.022], [6.4, 3.652, 7.972], [5.002, 7.804, 5.928], [8.697, 2.614, 5.444], [0.194, 7.8, 10.256], [8.28, 0.032, 5.471], [9.848, 0.441, 9.999], [1.038, 2.62, 16.684], [1.619, 4.838, 15.676], [8.755, 0.014, 8.945], [7.187, 0.375, 11.637], [0.361, 8.802, 12.774], [6.719, 10.214, 5.875], [3.318, 1.574, 5.617], [5.481, 2.404, 7.4], [0.41, 1.779, 11.677], [1.504, 2.114, 12.774], [8.514, 4.124, 6.002], [1.864, 0.645, 9.539], [6.064, 8.851, 5.251], [3.664, 3.099, 10.9], [7.189, 7.486, 12.12], [1.253, 4.799, 7.712], [3.383, 7.319, 12.748], [6.371, 2.488, 21.038], [8.999, 9.575, 18.802], [7.836, 2.486, 22.43], [5.884, 3.616, 14.427], [10.127, 4.435, 19.144], [1.118, 5.988, 21.041], [1.118, 9.493, 21.038], [1.121, 2.492, 21.047], [9.094, 9.502, 20.84], [3.882, 7.742, 22.797], [4.849, 7.686, 19.094], [7.253, 1.089, 14.98], [2.238, 6.293, 17.773], [6.688, 4.234, 22.86], [3.845, 9.503, 20.841], [1.04, 0.474, 17.36], [4.268, 4.134, 17.061], [3.88, 4.24, 22.807], [5.258, 7.737, 21.331], [7.841, 5.985, 22.429], [4.662, 1.568, 16.616], [1.443, 7.741, 22.85], [9.096, 2.489, 20.848], [5.252, 0.739, 21.33], [6.141, 4.25, 16.457], [5.118, 9.516, 17.238], [7.315, 9.099, 16.036], [0.002, 0.741, 21.332], [5.075, 0.84, 19.218], [6.307, 7.846, 17.249], [3.842, 9.758, 18.744], [6.694, 7.736, 22.856], [4.044, 5.752, 18.596], [1.379, 9.565, 14.332], [7.841, 9.49, 22.427], [4.084, 2.566, 18.55], [10.459, 0.558, 19.084], [10.392, 0.053, 15.027], [2.59, 5.988, 22.427], [6.368, 9.488, 21.041], [2.589, 2.49, 22.435], [9.128, 4.24, 22.804], [2.589, 4.024, 18.912], [1.436, 0.738, 22.859], [2.285, 0.704, 13.038], [2.074, 9.166, 18.011], [10.134, 9.361, 17.154], [5.23, 4.243, 19.275], [9.128, 0.738, 22.805], [10.251, 7.654, 19.2], [6.869, 2.696, 17.201], [8.849, 6.076, 18.707], [6.685, 0.739, 22.856], [1.594, 7.877, 15.457], [3.878, 0.741, 22.803], [1.44, 4.242, 22.862], [0.006, 7.741, 21.328], [6.497, 0.633, 16.837], [0.802, 7.736, 17.322], [0.004, 4.238, 21.336], [7.733, 7.872, 18.702], [9.095, 5.991, 20.844], [9.132, 7.742, 22.797], [3.848, 5.986, 20.844], [2.589, 9.493, 22.425], [3.845, 2.493, 20.849], [5.253, 4.235, 21.335], [10.129, 6.049, 17.156], [6.369, 5.984, 21.045], [1.053, 4.508, 17.775], [2.661, 1.061, 18.442], [2.435, 0.234, 15.714], [5.441, 1.315, 9.267], [3.393, 8.842, 13.393], [3.839, 10.378, 12.405], [6.228, 1.95, 13.912], [1.964, 6.9, 12.022], [8.522, 10.118, 14.577], [0.712, 2.816, 13.991], [3.092, 2.898, 14.761], [2.548, 3.206, 12.086], [7.635, 0.311, 18.359], [7.616, 4.833, 11.78], [4.238, 1.598, 10.757], [6.526, 3.625, 11.282], [2.995, 6.386, 15.684], [4.146, 4.248, 13.584], [3.688, 6.142, 13.827], [7.281, 5.724, 17.351], [3.71, 1.282, 15.204]]}, "structure_after_r2SCAN": {"cell_angstrom": [10.5, 10.5, 28.0], "elements": "O O O O Si O Si O O O O O Si O O Si Si Si O Si Si O O O Si O Si O O Si O O O Si O O O O O Si Si O O Si O O O O O Si Si O O O O O O Si Si O Si O O O Si Si O O Si O O Si O Hf Hf O O O O O O O O O O O O Hf O O Hf Hf O O O Hf Hf O O Hf O Hf Hf O Hf Hf Hf Hf O O Hf O Hf O O O O O O O O O O Hf O O O O Hf Hf Hf Hf O O O O Hf O Hf O O Hf O O Mg O Al Al O Mg O O O O O O Al Mg Mg O O Al", "tags": "010011110010000101000110111100010010000011101100100010111111000110101101212112222211122112221222111211121121112222121111211121222112122222212111111111111111111111", "positions_angstrom": [[7.958, 3.794, 7.499], [6.287, 8.451, 9.77], [5.118, 6.359, 5.199], [9.864, 5.05, 5.948], [2.765, 9.814, 9.458], [0.601, 2.932, 9.443], [1.779, 3.439, 15.213], [5.788, 9.914, 11.741], [9.252, 0.925, 7.65], [0.346, 1.408, 5.517], [4.833, 4.029, 11.581], [6.62, 9.999, 7.513], [1.799, 3.466, 8.461], [5.679, 4.941, 7.288], [5.818, 0.955, 5.34], [0.542, 7.492, 11.814], [1.825, 1.175, 6.195], [5.997, 8.257, 11.369], [1.164, 7.209, 6.406], [4.845, 2.131, 5.89], [5.746, 4.946, 5.655], [6.369, 3.268, 9.527], [6.811, 1.993, 12.047], [1.703, 10.051, 6.2], [0.575, 1.462, 10.16], [4.682, 7.382, 11.571], [8.268, 6.341, 11.623], [8.29, 10.255, 12.415], [5.318, 7.782, 7.528], [0.31, 5.913, 6.98], [3.46, 8.271, 5.854], [5.226, 6.619, 16.561], [8.858, 8.914, 8.679], [5.643, 9.071, 8.462], [3.163, 9.486, 10.931], [2.117, 8.838, 8.279], [7.311, 4.863, 5.19], [4.976, 3.59, 5.138], [1.847, 2.175, 7.483], [2.095, 8.552, 6.68], [9.469, 7.506, 9.268], [4.803, 1.026, 13.66], [7.347, 0.508, 9.84], [9.296, 1.217, 6.021], [9.775, 6.486, 12.217], [3.157, 3.642, 9.365], [4.357, 10.012, 8.78], [9.771, 6.56, 8.005], [8.35, 6.645, 10.024], [6.4, 3.652, 7.972], [5.002, 7.804, 5.928], [8.697, 2.614, 5.444], [0.261, 7.749, 10.193], [8.28, 0.032, 5.471], [9.867, 0.436, 9.984], [1.391, 2.812, 16.697], [1.832, 4.992, 15.555], [8.762, 0.015, 8.95], [7.192, 0.417, 11.581], [0.5, 8.829, 12.625], [6.719, 10.214, 5.875], [3.318, 1.574, 5.617], [5.481, 2.404, 7.4], [0.36, 1.808, 11.702], [1.498, 2.164, 12.761], [8.514, 4.124, 6.002], [1.86, 0.657, 9.532], [6.064, 8.851, 5.251], [3.659, 3.114, 10.88], [7.231, 7.532, 12.11], [1.253, 4.799, 7.712], [3.459, 7.386, 12.689], [6.785, 2.759, 20.923], [9.442, 9.802, 18.685], [8.25, 2.757, 22.315], [6.038, 3.71, 14.363], [10.501, 4.677, 19.032], [1.532, 6.259, 20.926], [1.532, 9.764, 20.922], [1.535, 2.762, 20.932], [9.508, 9.772, 20.725], [4.296, 8.013, 22.681], [5.172, 7.943, 19.003], [7.29, 1.102, 14.978], [2.622, 6.528, 17.609], [7.102, 4.505, 22.745], [4.259, 9.774, 20.726], [1.546, 0.751, 17.506], [4.412, 4.333, 16.907], [4.294, 4.511, 22.692], [5.672, 8.008, 21.216], [8.255, 6.256, 22.314], [4.723, 1.683, 16.54], [1.857, 8.012, 22.734], [9.51, 2.76, 20.733], [5.666, 1.01, 21.215], [6.283, 4.609, 16.347], [5.676, 9.688, 17.096], [7.709, 8.63, 15.476], [0.416, 1.012, 21.217], [5.589, 1.088, 19.011], [6.787, 7.949, 16.957], [4.364, 9.919, 18.637], [7.108, 8.007, 22.741], [4.354, 6.028, 18.578], [1.381, 9.696, 14.248], [8.255, 9.761, 22.311], [4.463, 2.846, 18.459], [10.826, 0.828, 19.063], [10.31, 0.104, 14.601], [3.004, 6.259, 22.311], [6.782, 9.759, 20.926], [3.003, 2.761, 22.32], [9.542, 4.511, 22.688], [2.936, 4.321, 18.896], [1.85, 1.009, 22.744], [2.329, 0.773, 12.946], [2.589, 9.381, 17.921], [10.657, 9.709, 17.047], [5.584, 4.554, 19.126], [9.542, 1.009, 22.69], [10.655, 7.94, 19.089], [6.782, 3.03, 17.304], [9.221, 6.312, 18.593], [7.099, 1.01, 22.74], [1.811, 8.01, 15.342], [4.292, 1.012, 22.688], [1.854, 4.513, 22.746], [0.42, 8.012, 21.213], [6.683, 1.038, 16.931], [1.205, 8.004, 17.25], [0.418, 4.509, 21.22], [8.173, 8.136, 18.442], [9.509, 6.262, 20.729], [9.546, 8.013, 22.682], [4.262, 6.257, 20.729], [3.003, 9.764, 22.31], [4.259, 2.764, 20.734], [5.667, 4.506, 21.22], [10.523, 6.318, 17.088], [6.783, 6.255, 20.929], [1.428, 4.752, 17.701], [3.103, 1.277, 18.59], [2.452, 0.43, 15.592], [5.449, 1.326, 9.289], [3.502, 8.902, 13.319], [3.879, 10.442, 12.364], [6.298, 2.007, 13.915], [2.056, 6.878, 11.974], [8.509, 10.051, 14.398], [0.809, 2.908, 14.016], [3.234, 2.999, 14.611], [2.474, 3.242, 11.963], [8.192, 0.523, 17.97], [7.624, 4.878, 11.778], [4.238, 1.611, 10.747], [6.541, 3.659, 11.29], [3.241, 6.518, 15.616], [4.301, 4.357, 13.571], [3.852, 6.234, 13.764], [7.664, 5.866, 17.26], [3.811, 1.381, 15.125]]}, "run_times": ["melt and quench of 2 cells with the learned potential PET-MAD, 64 runs (162 atoms): 2,383 to 5,736 s each on 4 vCPUs (AMD EPYC, Intel Xeon).", "r²SCAN relaxation, 128 runs (162 atoms): 90 to 1,083 s each on 16 vCPUs (AMD EPYC, Intel Xeon).", "HSE06 single point, 4 runs (162 atoms): 473 to 665 s each on 16 vCPUs (AMD EPYC, Intel Xeon)."]}